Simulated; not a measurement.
{"formula": "Mg2InSbO6", "space_group": "R3", "property": "large polarons", "method": {"name": "r²SCAN, by Fröhlich's model and Feynman's solution of it, from the band masses, the Born charges and the vibrations at Γ", "program": "dft", "known_error": "In our tests on six simple semiconductors and halides, the electrons' coupling lay within 20% of the value that follows from measurements in five (listed by Devreese, arXiv:cond-mat/0004497) and was half of it in CuCl (whose measured phonon we took from memory), and holes, edges of d or f bands and compounds of Pb, Bi or Po weren't tested."}, "notes": ["Spin–orbit coupling is left out. Where an edge is made of the levels of In or Sb, other than s levels, it can change that carrier's mass severalfold, and the other values change with the mass.", "Masses are in electron masses, at the polar phonons' energy from each band edge, and α is the Fröhlich coupling. The model leaves out short-range forces, which can trap a carrier whatever its α.", "Here k is in the reciprocal vectors of the cell that is given.", "The remaining notes are on the crystal's structure and ground state.", "The gap in r²SCAN is typically 20 to 30% too narrow, by our tests."], "structure": {"cell": {"a": 5.248, "c": 14.098}, "sites": [["Mg", "3a", 0, 0, 0], ["Mg", "3a", 0, 0, 0.4945], ["In", "3a", 0, 0, 0.2109], ["Sb", "3a", 0, 0, 0.7011], ["O", "9b", 0.0105, 0.7154, 0.6064], ["O", "9b", 0.0281, 0.345, 0.7673]], "relaxed_in": "r²SCAN", "starting_structure": "a calculated one, made by putting other elements into a structure from the Materials Project or the Crystallography Open Database and relaxing it with the learned potential PET-OMat"}, "values": {"electron_frohlich_coupling": 1.38, "electron_polaron_binding_meV": 104, "electron_polaron_mass_m_e": 0.43, "hole_frohlich_coupling": null, "hole_polaron_binding_meV": null, "hole_polaron_mass_m_e": null, "mean_longitudinal_polar_phonon_meV": 74}, "ground_state": {"method": "r²SCAN", "program": "dft", "energy_above_hull_meV_per_atom": 0, "magnetic_order": "none"}, "notes_on_the_results": {"notes": ["ε∞ is 3.71 and ε₀ is 10.5, and 1/ε∞ − 1/ε₀, as a mean over directions, is 0.174. The longitudinal polar modes that screen most lie between 43 and 90 meV.", "Electrons, at Γ: the conductivity mass is 0.33, and α uses ⟨√m⟩² = 0.33. Summed over the polar modes, α is 1.38, and with a mean phonon of 74 meV the length √(ħ/2mω) is 12.4 Å. The polaron is bound by 104 meV, and its mass is 0.43.", "Holes, at a point near k = (0, 0, 0.54): the conductivity mass is 4.2, and α uses ⟨√m⟩² = 5.5. Summed over the polar modes, α is 5.50, and with a mean phonon of 75 meV the length √(ħ/2mω) is 3.1 Å. The polaron is bound by 446 meV, and its mass is 66. With the band's anisotropy, the coupling is taken to add to the polaron's mass as α = 7.11 would in a round band. By direction and band, the masses run from about 2.1 to 10 or more, so one mass stands for them only roughly. The polaron's mass is unsure, since at so strong a coupling it rises steeply with any error in α, and the carrier may trap itself. None of these numbers for the holes counts as a value, since in r²SCAN another valley at the zone-boundary point k = (0, 0.5, 1), or a flat stretch of the band, lies within 0.05 eV of their edge, and the model leaves that out."]}, "run_times": {"this_property": ["r²SCAN DFPT Γ-point phonons, permittivity and Born charges with their ground state (10 atoms, 98 k-points, further k-points of its own for the field's response): 14 s on 16 vCPUs (AMD EPYC).", "r²SCAN single point with band energies, 6 runs (10 atoms, 98 k-points): from 7 s (bands at 22 k-points) to 21 s (bands at 134 k-points) on 4 vCPUs (AMD EPYC), summing to 67 s.", "Together these used 8.2 vCPU-minutes."]}}